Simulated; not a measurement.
{"material": "amorphous Si₀.₈In₀.₂O₁.₁₆N₀.₅ on 4H-SiC", "family": "amorphous insulators on GaN and silicon carbide", "design": {"channel": "4H-SiC", "host": "Si", "guest": "In", "share": 0.2, "nitrogen": 0.3}, "what": "one periodic stack of amorphous Si₀.₈In₀.₂O₁.₁₆N₀.₅ and 4H-SiC(0001), with two interfaces", "formula": "In9C120H24N25O58Si155", "method": "Quenched from the melt with the learned potential PET-MAD, and partly relaxed in r²SCAN with the channel's inner planes held. The barriers use this stack's line-up, HSE06 edges for the channel, and dielectric-dependent PBE0 edges for the vibrating glass. The channel is two mirrored halves, whose backs are capped with hydrogen and face each other across a gap.", "check_against_measurements": {"summary": "Barriers for holes were compared with 18 photoemission values from three groups, mostly of simple oxides on GaN. A change of insulator within one group's values was 0.63 eV off, against 1.03 eV for predicting no change, but among the metal oxides alone it was hardly better than predicting no change. Barriers for electrons failed the same check (1.6 eV off, no better than no change), and oxynitrides, the interface's own dipole and the other properties are unchecked.", "properties": {"barrier for holes": {"bar": "missed, with an error in a change of 0.63 eV, where 0.5 was allowed and predicting no change gives 1.03", "least_change_taken_as_resolved": "0.65 eV"}}, "failed": {"barrier for electrons": "an error in a change of 1.63 eV, against a bar of 0.50 and 1.60 for predicting no change"}}, "known_limit": "Against 12 measured cases on GaN and SiC, ten of this method's conduction edges were within about 0.8 eV, as often high as low. MgO's was about 3 eV too low, and that of an oxide of Al and Ti 1.5 eV too high. So a change in the barrier for electrons between insulators was no better than predicting none.", "caveats": ["By our own rule, a cell is partly crystallised if its cations' strongest Bragg peak is over half a perfect crystal's. Glassy ones have 0.15 to 0.4 of it, and some lie between.", "The hybrid's gaps of these glasses can miss those of real films by about 2 eV either way. Silica's is 9.9 eV against a measured 8.9 (Afanas'ev and Stesmans, 2000), and MgO's barriers on GaN are 2.3 eV for holes and 0.1 for electrons, against a measured 1.2 and 2.8 (Supardan and colleagues, 2019)."], "against_photoemission": "This very pair wasn't compared. In the check's SiO₂ on 4H-SiC, the insulator's conduction edge over the channel's valence edge is 0.13 eV above one group's measured value, and the barrier for holes is 0.88 eV above one group's measured value. Nitrogen moves the valence edge, and this design may miss by another amount.", "quench_ps": 13.8, "partly_crystallised": false, "strongest_bragg_peak_of_the_cations": 0.166, "barriers_ev": {"electrons": 0.506, "holes": 1.62}, "r2scan_gap_at_one_k_point_ev": 2.108, "largest_force_left_ev_angstrom": 0.156, "structure_from_learned_potential": {"lattice_angstrom": [[9.228, 5.328, 0.0], [-9.228, 5.328, 0.0], [0.0, 0.0, 46.677]], "sites_fractional": [["Si", 0.9967, 0.502, 0.589], ["Si", 0.1665, 0.8357, 0.5856], ["Si", 0.9867, 0.0054, 0.588], ["Si", 0.1721, 0.3323, 0.5899], ["Si", 0.3317, 0.671, 0.5877], ["Si", 0.3207, 0.1577, 0.5855], ["Si", 0.502, 0.503, 0.5869], ["Si", 0.6632, 0.8375, 0.5872], ["Si", 0.4959, 0.0001, 0.5868], ["Si", 0.6619, 0.3364, 0.5879], ["Si", 0.8331, 0.6715, 0.5875], ["Si", 0.8299, 0.1739, 0.5863], ["C", 0.1626, 0.666, 0.5738], ["C", 0.3315, 0.9992, 0.5722], ["C", 0.1585, 0.1659, 0.5733], ["C", 0.333, 0.5028, 0.5756], ["C", 0.4974, 0.8344, 0.5733], ["C", 0.4931, 0.3307, 0.5742], ["C", 0.6664, 0.6711, 0.5738], ["C", 0.8254, 0.0041, 0.5728], ["C", 0.6615, 0.1695, 0.5738], ["C", 0.8308, 0.502, 0.5738], ["C", 0.9995, 0.8407, 0.5747], ["C", 0.0041, 0.3373, 0.5755], ["Si", 0.1654, 0.6658, 0.5333], ["Si", 0.3332, 0.9998, 0.5325], ["Si", 0.1645, 0.1665, 0.5332], ["Si", 0.3328, 0.5003, 0.5339], ["Si", 0.4997, 0.8334, 0.5331], ["Si", 0.4992, 0.3329, 0.5334], ["Si", 0.6666, 0.6675, 0.5333], ["Si", 0.832, 0.0008, 0.5329], ["Si", 0.6656, 0.1671, 0.5333], ["Si", 0.8331, 0.5003, 0.5335], ["Si", 0.0001, 0.835, 0.5336], ["Si", 0.0016, 0.3344, 0.5341], ["C", 0.1667, 0.5, 0.5198], ["C", 0.3333, 0.8333, 0.5198], ["C", 0.1667, 1.0, 0.5198], ["C", 0.3333, 0.3333, 0.5198], ["C", 0.5, 0.6667, 0.5198], ["C", 0.5, 0.1667, 0.5198], ["C", 0.6667, 0.5, 0.5198], ["C", 0.8333, 0.8333, 0.5198], ["C", 0.6667, 1.0, 0.5198], ["C", 0.8333, 0.3333, 0.5198], ["C", 0.0, 0.6667, 0.5198], ["C", 0.0, 0.1667, 0.5198], ["Si", 0.1667, 0.5, 0.4792], ["Si", 0.3333, 0.8333, 0.4792], ["Si", 0.1667, 1.0, 0.4792], ["Si", 0.3333, 0.3333, 0.4792], ["Si", 0.5, 0.6667, 0.4792], ["Si", 0.5, 0.1667, 0.4792], ["Si", 0.6667, 0.5, 0.4792], ["Si", 0.8333, 0.8333, 0.4792], ["Si", 0.6667, 1.0, 0.4792], ["Si", 0.8333, 0.3333, 0.4792], ["Si", 0.0, 0.6667, 0.4792], ["Si", 0.0, 0.1667, 0.4792], ["C", 0.1667, 0.6667, 0.4657], ["C", 0.3333, 0.0, 0.4657], ["C", 0.1667, 0.1667, 0.4657], ["C", 0.3333, 0.5, 0.4657], ["C", 0.5, 0.8333, 0.4657], ["C", 0.5, 0.3333, 0.4657], ["C", 0.6667, 0.6667, 0.4657], ["C", 0.8333, 0.0, 0.4657], ["C", 0.6667, 0.1667, 0.4657], ["C", 0.8333, 0.5, 0.4657], ["C", 0.0, 0.8333, 0.4657], ["C", 0.0, 0.3333, 0.4657], ["Si", 0.1667, 0.6667, 0.4253], ["Si", 0.3333, 0.0, 0.4253], ["Si", 0.1667, 0.1667, 0.4253], ["Si", 0.3333, 0.5, 0.4253], ["Si", 0.5, 0.8333, 0.4253], ["Si", 0.5, 0.3333, 0.4253], ["Si", 0.6667, 0.6667, 0.4253], ["Si", 0.8333, 0.0, 0.4253], ["Si", 0.6667, 0.1667, 0.4253], ["Si", 0.8333, 0.5, 0.4253], ["Si", 0.0, 0.8333, 0.4253], ["Si", 0.0, 0.3333, 0.4253], ["C", 1.0, 0.5, 0.4119], ["C", 0.1667, 0.8333, 0.4119], ["C", 0.0, 0.0, 0.4119], ["C", 0.1667, 0.3333, 0.4119], ["C", 0.3333, 0.6667, 0.4119], ["C", 0.3333, 0.1667, 0.4119], ["C", 0.5, 0.5, 0.4119], ["C", 0.6667, 0.8333, 0.4119], ["C", 0.5, 1.0, 0.4119], ["C", 0.6667, 0.3333, 0.4119], ["C", 0.8333, 0.6667, 0.4119], ["C", 0.8333, 0.1667, 0.4119], ["Si", 1.0, 0.5, 0.3713], ["Si", 0.1667, 0.8333, 0.3713], ["Si", 0.0, 0.0, 0.3713], ["Si", 0.1667, 0.3333, 0.3713], ["Si", 0.3333, 0.6667, 0.3713], ["Si", 0.3333, 0.1667, 0.3713], ["Si", 0.5, 0.5, 0.3713], ["Si", 0.6667, 0.8333, 0.3713], ["Si", 0.5, 1.0, 0.3713], ["Si", 0.6667, 0.3333, 0.3713], ["Si", 0.8333, 0.6667, 0.3713], ["Si", 0.8333, 0.1667, 0.3713], ["C", 0.1667, 0.6667, 0.3578], ["C", 0.3333, 0.0, 0.3578], ["C", 0.1667, 0.1667, 0.3578], ["C", 0.3333, 0.5, 0.3578], ["C", 0.5, 0.8333, 0.3578], ["C", 0.5, 0.3333, 0.3578], ["C", 0.6667, 0.6667, 0.3578], ["C", 0.8333, 0.0, 0.3578], ["C", 0.6667, 0.1667, 0.3578], ["C", 0.8333, 0.5, 0.3578], ["C", 0.0, 0.8333, 0.3578], ["C", 0.0, 0.3333, 0.3578], ["H", 0.1667, 0.6667, 0.3349], ["H", 0.3333, 0.0, 0.3349], ["H", 0.1667, 0.1667, 0.3349], ["H", 0.3333, 0.5, 0.3349], ["H", 0.5, 0.8333, 0.3349], ["H", 0.5, 0.3333, 0.3349], ["H", 0.6667, 0.6667, 0.3349], ["H", 0.8333, 0.0, 0.3349], ["H", 0.6667, 0.1667, 0.3349], ["H", 0.8333, 0.5, 0.3349], ["H", 0.0, 0.8333, 0.3349], ["H", 0.0, 0.3333, 0.3349], ["Si", 0.0044, 0.5006, 0.0016], ["Si", 0.1712, 0.8432, 0.0003], ["Si", 0.0, 0.0015, 0.9987], ["Si", 0.1693, 0.337, 0.0011], ["Si", 0.336, 0.6759, 0.9991], ["Si", 0.3335, 0.1713, 0.0011], ["Si", 0.4983, 0.5025, 0.0008], ["Si", 0.6694, 0.8413, 0.9983], ["Si", 0.5105, 0.0106, 0.9999], ["Si", 0.6704, 0.3456, 0.9994], ["Si", 0.8411, 0.6692, 0.0015], ["Si", 0.8372, 0.1724, 0.0014], ["C", 0.169, 0.6736, 0.0128], ["C", 0.3403, 0.0076, 0.0128], ["C", 0.1671, 0.1683, 0.0136], ["C", 0.3345, 0.5072, 0.0135], ["C", 0.503, 0.8394, 0.013], ["C", 0.5, 0.3365, 0.0135], ["C", 0.6691, 0.6702, 0.0116], ["C", 0.8363, 0.0033, 0.0135], ["C", 0.6714, 0.1777, 0.0137], ["C", 0.8377, 0.5025, 0.0144], ["C", 0.0033, 0.8381, 0.0139], ["C", 0.0044, 0.3354, 0.0145], ["Si", 0.1672, 0.6682, 0.0538], ["Si", 0.3349, 0.0016, 0.0539], ["Si", 0.1662, 0.1665, 0.0541], ["Si", 0.3336, 0.5017, 0.054], ["Si", 0.5007, 0.8343, 0.0536], ["Si", 0.4997, 0.3332, 0.0542], ["Si", 0.6669, 0.6678, 0.0534], ["Si", 0.8339, 0.0001, 0.0538], ["Si", 0.6673, 0.1688, 0.054], ["Si", 0.8339, 0.4999, 0.0545], ["Si", 0.0004, 0.8342, 0.0541], ["Si", 0.0006, 0.3331, 0.0546], ["C", 0.1667, 0.5, 0.0673], ["C", 0.3333, 0.8333, 0.0673], ["C", 0.1667, 1.0, 0.0673], ["C", 0.3333, 0.3333, 0.0673], ["C", 0.5, 0.6667, 0.0673], ["C", 0.5, 0.1667, 0.0673], ["C", 0.6667, 0.5, 0.0673], ["C", 0.8333, 0.8333, 0.0673], ["C", 0.6667, 1.0, 0.0673], ["C", 0.8333, 0.3333, 0.0673], ["C", 0.0, 0.6667, 0.0673], ["C", 0.0, 0.1667, 0.0673], ["Si", 0.1667, 0.5, 0.1079], ["Si", 0.3333, 0.8333, 0.1079], ["Si", 0.1667, 1.0, 0.1079], ["Si", 0.3333, 0.3333, 0.1079], ["Si", 0.5, 0.6667, 0.1079], ["Si", 0.5, 0.1667, 0.1079], ["Si", 0.6667, 0.5, 0.1079], ["Si", 0.8333, 0.8333, 0.1079], ["Si", 0.6667, 1.0, 0.1079], ["Si", 0.8333, 0.3333, 0.1079], ["Si", 0.0, 0.6667, 0.1079], ["Si", 0.0, 0.1667, 0.1079], ["C", 0.1667, 0.6667, 0.1214], ["C", 0.3333, 0.0, 0.1214], ["C", 0.1667, 0.1667, 0.1214], ["C", 0.3333, 0.5, 0.1214], ["C", 0.5, 0.8333, 0.1214], ["C", 0.5, 0.3333, 0.1214], ["C", 0.6667, 0.6667, 0.1214], ["C", 0.8333, 0.0, 0.1214], ["C", 0.6667, 0.1667, 0.1214], ["C", 0.8333, 0.5, 0.1214], ["C", 0.0, 0.8333, 0.1214], ["C", 0.0, 0.3333, 0.1214], ["Si", 0.1667, 0.6667, 0.1618], ["Si", 0.3333, 0.0, 0.1618], ["Si", 0.1667, 0.1667, 0.1618], ["Si", 0.3333, 0.5, 0.1618], ["Si", 0.5, 0.8333, 0.1618], ["Si", 0.5, 0.3333, 0.1618], ["Si", 0.6667, 0.6667, 0.1618], ["Si", 0.8333, 0.0, 0.1618], ["Si", 0.6667, 0.1667, 0.1618], ["Si", 0.8333, 0.5, 0.1618], ["Si", 0.0, 0.8333, 0.1618], ["Si", 0.0, 0.3333, 0.1618], ["C", 1.0, 0.5, 0.1752], ["C", 0.1667, 0.8333, 0.1752], ["C", 0.0, 0.0, 0.1752], ["C", 0.1667, 0.3333, 0.1752], ["C", 0.3333, 0.6667, 0.1752], ["C", 0.3333, 0.1667, 0.1752], ["C", 0.5, 0.5, 0.1752], ["C", 0.6667, 0.8333, 0.1752], ["C", 0.5, 1.0, 0.1752], ["C", 0.6667, 0.3333, 0.1752], ["C", 0.8333, 0.6667, 0.1752], ["C", 0.8333, 0.1667, 0.1752], ["Si", 1.0, 0.5, 0.2158], ["Si", 0.1667, 0.8333, 0.2158], ["Si", 0.0, 0.0, 0.2158], ["Si", 0.1667, 0.3333, 0.2158], ["Si", 0.3333, 0.6667, 0.2158], ["Si", 0.3333, 0.1667, 0.2158], ["Si", 0.5, 0.5, 0.2158], ["Si", 0.6667, 0.8333, 0.2158], ["Si", 0.5, 1.0, 0.2158], ["Si", 0.6667, 0.3333, 0.2158], ["Si", 0.8333, 0.6667, 0.2158], ["Si", 0.8333, 0.1667, 0.2158], ["C", 0.1667, 0.6667, 0.2293], ["C", 0.3333, 0.0, 0.2293], ["C", 0.1667, 0.1667, 0.2293], ["C", 0.3333, 0.5, 0.2293], ["C", 0.5, 0.8333, 0.2293], ["C", 0.5, 0.3333, 0.2293], ["C", 0.6667, 0.6667, 0.2293], ["C", 0.8333, 0.0, 0.2293], ["C", 0.6667, 0.1667, 0.2293], ["C", 0.8333, 0.5, 0.2293], ["C", 0.0, 0.8333, 0.2293], ["C", 0.0, 0.3333, 0.2293], ["H", 0.1667, 0.6667, 0.2522], ["H", 0.3333, 0.0, 0.2522], ["H", 0.1667, 0.1667, 0.2522], ["H", 0.3333, 0.5, 0.2522], ["H", 0.5, 0.8333, 0.2522], ["H", 0.5, 0.3333, 0.2522], ["H", 0.6667, 0.6667, 0.2522], ["H", 0.8333, 0.0, 0.2522], ["H", 0.6667, 0.1667, 0.2522], ["H", 0.8333, 0.5, 0.2522], ["H", 0.0, 0.8333, 0.2522], ["H", 0.0, 0.3333, 0.2522], ["Si", 0.1576, 0.9955, 0.9483], ["N", 0.0113, 0.9909, 0.7176], ["O", 0.5628, 0.351, 0.7085], ["N", 0.1693, 0.9726, 0.9121], ["O", 0.1904, 0.8814, 0.9657], ["N", 0.3683, 0.9327, 0.8681], ["Si", 0.7145, 0.1483, 0.686], ["Si", 0.2312, 0.888, 0.6938], ["N", 0.1309, 0.6533, 0.9229], ["Si", 0.4466, 0.3419, 0.8215], ["Si", 0.2511, 0.2141, 0.6434], ["O", 0.7604, 0.6403, 0.72], ["O", 0.4471, 0.1415, 0.9066], ["Si", 0.0079, 0.9601, 0.6818], ["O", 0.6115, 0.3903, 0.8991], ["N", 0.7268, 0.1342, 0.7231], ["N", 0.7006, 0.2912, 0.8349], ["Si", 0.4898, 0.5546, 0.7824], ["Si", 0.1886, 0.1131, 0.7238], ["O", 0.8267, 0.1675, 0.9667], ["Si", 0.6648, 0.5523, 0.8883], ["N", 0.6708, 0.3464, 0.6255], ["Si", 0.7634, 0.5251, 0.9431], ["Si", 0.8407, 0.4641, 0.8434], ["Si", 0.018, 0.6761, 0.7897], ["Si", 0.4046, 0.2335, 0.7654], ["O", 0.473, 0.4736, 0.9658], ["Si", 0.3374, 0.8381, 0.6374], ["O", 0.176, 0.807, 0.7999], ["O", 0.3842, 0.8843, 0.9229], ["O", 0.2793, 0.1198, 0.6192], ["In", 0.9962, 0.6784, 0.6458], ["N", 0.9751, 0.4729, 0.8648], ["O", 0.3107, 0.1763, 0.9622], ["O", 0.8559, 0.6594, 0.9667], ["In", 0.0537, 0.6793, 0.8838], ["O", 0.2032, 0.3168, 0.6247], ["Si", 0.609, 0.178, 0.8054], ["O", 0.6688, 0.8545, 0.6225], ["O", 0.9104, 0.1959, 0.8727], ["O", 0.2385, 0.2823, 0.7151], ["O", 0.6143, 0.7102, 0.769], ["O", 0.8491, 0.8775, 0.6677], ["O", 0.5432, 0.0294, 0.9652], ["O", 0.8407, 0.6869, 0.6218], ["O", 0.0656, 0.8406, 0.6772], ["O", 0.0344, 0.3706, 0.9153], ["Si", 0.6862, 0.0281, 0.9514], ["Si", 0.3284, 0.3431, 0.9512], ["In", 0.2341, 0.9285, 0.8347], ["O", 0.9167, 0.7384, 0.7782], ["Si", 0.7996, 0.0423, 0.8884], ["O", 0.823, 0.309, 0.6716], ["Si", 0.6293, 0.5246, 0.7015], ["O", 0.9946, 0.2661, 0.7592], ["In", 0.8199, 0.8415, 0.9361], ["O", 0.3572, 0.5938, 0.7895], ["O", 0.3675, 0.6308, 0.9115], ["O", 0.08, 0.589, 0.7697], ["O", 0.0113, 0.478, 0.9677], ["N", 0.5543, 0.5148, 0.8121], ["O", 0.5541, 0.1307, 0.6818], ["N", 0.2969, 0.0715, 0.7019], ["O", 0.4845, 0.1665, 0.7458], ["Si", 0.5173, 0.2505, 0.8799], ["N", 0.0445, 0.8399, 0.8611], ["N", 0.9784, 0.4906, 0.6264], ["Si", 0.5469, 0.0112, 0.8549], ["O", 0.3405, 0.3684, 0.9175], ["N", 0.4652, 0.2199, 0.7992], ["O", 0.3311, 0.6843, 0.9642], ["O", 0.9138, 0.558, 0.8146], ["In", 0.1563, 0.4403, 0.7758], ["O", 0.7224, 0.0583, 0.9178], ["Si", 0.5824, 0.0924, 0.7464], ["N", 0.0113, 0.9929, 0.9619], ["Si", 0.0317, 0.3624, 0.88], ["N", 0.421, 0.4062, 0.759], ["N", 0.5379, 0.0015, 0.8184], ["O", 0.2341, 0.1217, 0.7578], ["Si", 0.305, 0.7141, 0.931], ["N", 0.7368, 0.6332, 0.9198], ["O", 0.1811, 0.8063, 0.7242], ["In", 0.2853, 0.7308, 0.7471], ["O", 0.5227, 0.5658, 0.8794], ["N", 0.4108, 0.2833, 0.8571], ["O", 0.8218, 0.1976, 0.621], ["O", 0.6807, 0.5333, 0.6679], ["O", 0.6696, 0.3842, 0.965], ["N", 0.3109, 0.8304, 0.6717], ["Si", 0.8009, 0.9572, 0.6439], ["N", 0.6213, 0.1992, 0.8605], ["Si", 0.2421, 0.2737, 0.8541], ["Si", 0.3542, 0.4422, 0.7269], ["O", 0.8542, 0.4671, 0.925], ["O", 0.5198, 0.4997, 0.6215], ["O", 0.1196, 0.1117, 0.6652], ["O", 0.2679, 0.3021, 0.8192], ["O", 0.4871, 0.9165, 0.7542], ["O", 0.122, 0.113, 0.8631], ["O", 0.3356, 0.6958, 0.6225], ["O", 0.7443, 0.0381, 0.6666], ["Si", 0.3621, 0.4977, 0.8945], ["N", 0.4195, 0.2909, 0.6602], ["O", 0.2683, 0.5294, 0.7351], ["O", 0.4849, 0.5429, 0.7053], ["O", 0.7695, 0.5621, 0.8601], ["N", 0.6729, 0.8679, 0.9621], ["N", 0.8914, 0.954, 0.8964], ["Si", 0.577, 0.42, 0.6432], ["O", 0.4723, 0.981, 0.6217], ["O", 0.1856, 0.8297, 0.621], ["N", 0.7006, 0.1721, 0.7754], ["O", 0.8028, 0.9896, 0.7637], ["O", 0.9469, 0.02, 0.6219], ["N", 0.2135, 0.401, 0.8716], ["In", 0.8474, 0.8226, 0.745], ["Si", 0.3344, 0.9728, 0.9021], ["Si", 0.0475, 0.9685, 0.8836], ["O", 0.1876, 0.3373, 0.9658], ["Si", 0.0087, 0.4854, 0.9334], ["O", 0.6547, 0.9575, 0.8678], ["Si", 0.4576, 0.2089, 0.6884], ["In", 0.7527, 0.7315, 0.8218], ["Si", 0.8296, 0.1508, 0.7547], ["Si", 0.8239, 0.337, 0.6372], ["In", 0.6147, 0.8901, 0.7909]]}, "structure_after_r2scan": {"lattice_angstrom": [[9.228, 5.328, 0.0], [-9.228, 5.328, 0.0], [0.0, 0.0, 46.677]], "sites_fractional": [["Si", 0.996, 0.4985, 0.5886], ["Si", 0.1665, 0.8331, 0.5855], ["Si", 0.9873, 0.0023, 0.5875], ["Si", 0.1719, 0.3293, 0.5896], ["Si", 0.3315, 0.6678, 0.5872], ["Si", 0.3209, 0.1555, 0.5852], ["Si", 0.5018, 0.5, 0.5869], ["Si", 0.6631, 0.8343, 0.5867], ["Si", 0.4953, 0.9968, 0.5867], ["Si", 0.6619, 0.3334, 0.5875], ["Si", 0.8327, 0.6688, 0.5872], ["Si", 0.8296, 0.1705, 0.586], ["C", 0.1623, 0.6634, 0.5736], ["C", 0.3314, 0.9972, 0.5722], ["C", 0.1588, 0.1635, 0.5731], ["C", 0.3331, 0.5002, 0.5755], ["C", 0.4974, 0.832, 0.5731], ["C", 0.493, 0.3283, 0.5741], ["C", 0.6657, 0.6682, 0.5737], ["C", 0.8256, 0.0016, 0.5726], ["C", 0.6612, 0.1664, 0.5737], ["C", 0.8305, 0.4996, 0.5736], ["C", 0.9996, 0.838, 0.5745], ["C", 0.0039, 0.3343, 0.5753], ["Si", 0.1652, 0.6652, 0.5333], ["Si", 0.3332, 0.9994, 0.5325], ["Si", 0.1644, 0.166, 0.5331], ["Si", 0.3329, 0.4999, 0.5339], ["Si", 0.4998, 0.8331, 0.5331], ["Si", 0.4991, 0.3322, 0.5334], ["Si", 0.6665, 0.667, 0.5333], ["Si", 0.8319, 0.0004, 0.5328], ["Si", 0.6652, 0.1663, 0.5332], ["Si", 0.833, 0.4999, 0.5335], ["Si", 0.0003, 0.8347, 0.5335], ["Si", 0.0017, 0.3339, 0.534], ["C", 0.1667, 0.5, 0.5198], ["C", 0.3333, 0.8333, 0.5198], ["C", 0.1667, 1.0, 0.5198], ["C", 0.3333, 0.3333, 0.5198], ["C", 0.5, 0.6667, 0.5198], ["C", 0.5, 0.1667, 0.5198], ["C", 0.6667, 0.5, 0.5198], ["C", 0.8333, 0.8333, 0.5198], ["C", 0.6667, 1.0, 0.5198], ["C", 0.8333, 0.3333, 0.5198], ["C", 0.0, 0.6667, 0.5198], ["C", 0.0, 0.1667, 0.5198], ["Si", 0.1667, 0.5, 0.4792], ["Si", 0.3333, 0.8333, 0.4792], ["Si", 0.1667, 1.0, 0.4792], ["Si", 0.3333, 0.3333, 0.4792], ["Si", 0.5, 0.6667, 0.4792], ["Si", 0.5, 0.1667, 0.4792], ["Si", 0.6667, 0.5, 0.4792], ["Si", 0.8333, 0.8333, 0.4792], ["Si", 0.6667, 1.0, 0.4792], ["Si", 0.8333, 0.3333, 0.4792], ["Si", 0.0, 0.6667, 0.4792], ["Si", 0.0, 0.1667, 0.4792], ["C", 0.1667, 0.6667, 0.4657], ["C", 0.3333, 0.0, 0.4657], ["C", 0.1667, 0.1667, 0.4657], ["C", 0.3333, 0.5, 0.4657], ["C", 0.5, 0.8333, 0.4657], ["C", 0.5, 0.3333, 0.4657], ["C", 0.6667, 0.6667, 0.4657], ["C", 0.8333, 0.0, 0.4657], ["C", 0.6667, 0.1667, 0.4657], ["C", 0.8333, 0.5, 0.4657], ["C", 0.0, 0.8333, 0.4657], ["C", 0.0, 0.3333, 0.4657], ["Si", 0.1667, 0.6667, 0.4253], ["Si", 0.3333, 0.0, 0.4253], ["Si", 0.1667, 0.1667, 0.4253], ["Si", 0.3333, 0.5, 0.4253], ["Si", 0.5, 0.8333, 0.4253], ["Si", 0.5, 0.3333, 0.4253], ["Si", 0.6667, 0.6667, 0.4253], ["Si", 0.8333, 0.0, 0.4253], ["Si", 0.6667, 0.1667, 0.4253], ["Si", 0.8333, 0.5, 0.4253], ["Si", 0.0, 0.8333, 0.4253], ["Si", 0.0, 0.3333, 0.4253], ["C", 1.0, 0.5, 0.4119], ["C", 0.1667, 0.8333, 0.4119], ["C", 0.0, 0.0, 0.4119], ["C", 0.1667, 0.3333, 0.4119], ["C", 0.3333, 0.6667, 0.4119], ["C", 0.3333, 0.1667, 0.4119], ["C", 0.5, 0.5, 0.4119], ["C", 0.6667, 0.8333, 0.4119], ["C", 0.5, 1.0, 0.4119], ["C", 0.6667, 0.3333, 0.4119], ["C", 0.8333, 0.6667, 0.4119], ["C", 0.8333, 0.1667, 0.4119], ["Si", 1.0, 0.5, 0.3713], ["Si", 0.1667, 0.8333, 0.3713], ["Si", 0.0, 0.0, 0.3713], ["Si", 0.1667, 0.3333, 0.3713], ["Si", 0.3333, 0.6667, 0.3713], ["Si", 0.3333, 0.1667, 0.3713], ["Si", 0.5, 0.5, 0.3713], ["Si", 0.6667, 0.8333, 0.3713], ["Si", 0.5, 1.0, 0.3713], ["Si", 0.6667, 0.3333, 0.3713], ["Si", 0.8333, 0.6667, 0.3713], ["Si", 0.8333, 0.1667, 0.3713], ["C", 0.1667, 0.6667, 0.3578], ["C", 0.3333, 0.0, 0.3578], ["C", 0.1667, 0.1667, 0.3578], ["C", 0.3333, 0.5, 0.3578], ["C", 0.5, 0.8333, 0.3578], ["C", 0.5, 0.3333, 0.3578], ["C", 0.6667, 0.6667, 0.3578], ["C", 0.8333, 0.0, 0.3578], ["C", 0.6667, 0.1667, 0.3578], ["C", 0.8333, 0.5, 0.3578], ["C", 0.0, 0.8333, 0.3578], ["C", 0.0, 0.3333, 0.3578], ["H", 0.1667, 0.6667, 0.3349], ["H", 0.3333, 0.0, 0.3349], ["H", 0.1667, 0.1667, 0.3349], ["H", 0.3333, 0.5, 0.3349], ["H", 0.5, 0.8333, 0.3349], ["H", 0.5, 0.3333, 0.3349], ["H", 0.6667, 0.6667, 0.3349], ["H", 0.8333, 0.0, 0.3349], ["H", 0.6667, 0.1667, 0.3349], ["H", 0.8333, 0.5, 0.3349], ["H", 0.0, 0.8333, 0.3349], ["H", 0.0, 0.3333, 0.3349], ["Si", 0.0035, 0.4949, 0.0016], ["Si", 0.1712, 0.8372, 0.0004], ["Si", 0.0009, 0.997, 0.9983], ["Si", 0.1697, 0.3326, 0.0011], ["Si", 0.3357, 0.6692, 0.9991], ["Si", 0.3334, 0.1658, 0.0013], ["Si", 0.4983, 0.4976, 0.0006], ["Si", 0.6693, 0.836, 0.9982], ["Si", 0.5101, 0.005, 0.9995], ["Si", 0.6702, 0.34, 0.9996], ["Si", 0.8406, 0.6638, 0.0012], ["Si", 0.8367, 0.1675, 0.001], ["C", 0.1687, 0.6682, 0.0126], ["C", 0.3403, 0.0029, 0.0128], ["C", 0.1673, 0.1643, 0.0136], ["C", 0.3349, 0.5027, 0.0136], ["C", 0.5022, 0.8344, 0.0129], ["C", 0.5002, 0.3321, 0.0135], ["C", 0.6693, 0.6658, 0.0114], ["C", 0.8364, 0.9993, 0.0133], ["C", 0.671, 0.173, 0.0135], ["C", 0.8377, 0.4984, 0.0144], ["C", 0.0029, 0.8331, 0.0137], ["C", 0.004, 0.3304, 0.0145], ["Si", 0.167, 0.6672, 0.0537], ["Si", 0.3351, 0.0009, 0.0539], ["Si", 0.1659, 0.1657, 0.054], ["Si", 0.3336, 0.5009, 0.054], ["Si", 0.5005, 0.8335, 0.0535], ["Si", 0.4997, 0.3324, 0.0541], ["Si", 0.6668, 0.667, 0.0533], ["Si", 0.8342, 0.9996, 0.0536], ["Si", 0.6672, 0.1681, 0.0538], ["Si", 0.834, 0.4992, 0.0544], ["Si", 0.0002, 0.8332, 0.054], ["Si", 0.0005, 0.3321, 0.0545], ["C", 0.1667, 0.5, 0.0673], ["C", 0.3333, 0.8333, 0.0673], ["C", 0.1667, 1.0, 0.0673], ["C", 0.3333, 0.3333, 0.0673], ["C", 0.5, 0.6667, 0.0673], ["C", 0.5, 0.1667, 0.0673], ["C", 0.6667, 0.5, 0.0673], ["C", 0.8333, 0.8333, 0.0673], ["C", 0.6667, 1.0, 0.0673], ["C", 0.8333, 0.3333, 0.0673], ["C", 0.0, 0.6667, 0.0673], ["C", 0.0, 0.1667, 0.0673], ["Si", 0.1667, 0.5, 0.1079], ["Si", 0.3333, 0.8333, 0.1079], ["Si", 0.1667, 1.0, 0.1079], ["Si", 0.3333, 0.3333, 0.1079], ["Si", 0.5, 0.6667, 0.1079], ["Si", 0.5, 0.1667, 0.1079], ["Si", 0.6667, 0.5, 0.1079], ["Si", 0.8333, 0.8333, 0.1079], ["Si", 0.6667, 1.0, 0.1079], ["Si", 0.8333, 0.3333, 0.1079], ["Si", 0.0, 0.6667, 0.1079], ["Si", 0.0, 0.1667, 0.1079], ["C", 0.1667, 0.6667, 0.1214], ["C", 0.3333, 0.0, 0.1214], ["C", 0.1667, 0.1667, 0.1214], ["C", 0.3333, 0.5, 0.1214], ["C", 0.5, 0.8333, 0.1214], ["C", 0.5, 0.3333, 0.1214], ["C", 0.6667, 0.6667, 0.1214], ["C", 0.8333, 0.0, 0.1214], ["C", 0.6667, 0.1667, 0.1214], ["C", 0.8333, 0.5, 0.1214], ["C", 0.0, 0.8333, 0.1214], ["C", 0.0, 0.3333, 0.1214], ["Si", 0.1667, 0.6667, 0.1618], ["Si", 0.3333, 0.0, 0.1618], ["Si", 0.1667, 0.1667, 0.1618], ["Si", 0.3333, 0.5, 0.1618], ["Si", 0.5, 0.8333, 0.1618], ["Si", 0.5, 0.3333, 0.1618], ["Si", 0.6667, 0.6667, 0.1618], ["Si", 0.8333, 0.0, 0.1618], ["Si", 0.6667, 0.1667, 0.1618], ["Si", 0.8333, 0.5, 0.1618], ["Si", 0.0, 0.8333, 0.1618], ["Si", 0.0, 0.3333, 0.1618], ["C", 1.0, 0.5, 0.1752], ["C", 0.1667, 0.8333, 0.1752], ["C", 0.0, 0.0, 0.1752], ["C", 0.1667, 0.3333, 0.1752], ["C", 0.3333, 0.6667, 0.1752], ["C", 0.3333, 0.1667, 0.1752], ["C", 0.5, 0.5, 0.1752], ["C", 0.6667, 0.8333, 0.1752], ["C", 0.5, 1.0, 0.1752], ["C", 0.6667, 0.3333, 0.1752], ["C", 0.8333, 0.6667, 0.1752], ["C", 0.8333, 0.1667, 0.1752], ["Si", 1.0, 0.5, 0.2158], ["Si", 0.1667, 0.8333, 0.2158], ["Si", 0.0, 0.0, 0.2158], ["Si", 0.1667, 0.3333, 0.2158], ["Si", 0.3333, 0.6667, 0.2158], ["Si", 0.3333, 0.1667, 0.2158], ["Si", 0.5, 0.5, 0.2158], ["Si", 0.6667, 0.8333, 0.2158], ["Si", 0.5, 1.0, 0.2158], ["Si", 0.6667, 0.3333, 0.2158], ["Si", 0.8333, 0.6667, 0.2158], ["Si", 0.8333, 0.1667, 0.2158], ["C", 0.1667, 0.6667, 0.2293], ["C", 0.3333, 0.0, 0.2293], ["C", 0.1667, 0.1667, 0.2293], ["C", 0.3333, 0.5, 0.2293], ["C", 0.5, 0.8333, 0.2293], ["C", 0.5, 0.3333, 0.2293], ["C", 0.6667, 0.6667, 0.2293], ["C", 0.8333, 0.0, 0.2293], ["C", 0.6667, 0.1667, 0.2293], ["C", 0.8333, 0.5, 0.2293], ["C", 0.0, 0.8333, 0.2293], ["C", 0.0, 0.3333, 0.2293], ["H", 0.1667, 0.6667, 0.2522], ["H", 0.3333, 0.0, 0.2522], ["H", 0.1667, 0.1667, 0.2522], ["H", 0.3333, 0.5, 0.2522], ["H", 0.5, 0.8333, 0.2522], ["H", 0.5, 0.3333, 0.2522], ["H", 0.6667, 0.6667, 0.2522], ["H", 0.8333, 0.0, 0.2522], ["H", 0.6667, 0.1667, 0.2522], ["H", 0.8333, 0.5, 0.2522], ["H", 0.0, 0.8333, 0.2522], ["H", 0.0, 0.3333, 0.2522], ["Si", 0.1587, 0.9852, 0.9482], ["N", 0.0147, 0.9825, 0.717], ["O", 0.5672, 0.34, 0.7078], ["N", 0.171, 0.9567, 0.9123], ["O", 0.1912, 0.8716, 0.9657], ["N", 0.3662, 0.9108, 0.8683], ["Si", 0.7141, 0.1389, 0.6854], ["Si", 0.2293, 0.8789, 0.6928], ["N", 0.13, 0.6294, 0.9228], ["Si", 0.4472, 0.3159, 0.8222], ["Si", 0.2515, 0.2104, 0.6431], ["O", 0.7644, 0.6288, 0.7199], ["O", 0.4525, 0.1171, 0.9071], ["Si", 0.0095, 0.9547, 0.6811], ["O", 0.6082, 0.3685, 0.9001], ["N", 0.723, 0.1167, 0.7222], ["N", 0.7001, 0.2656, 0.8346], ["Si", 0.4798, 0.5278, 0.7849], ["Si", 0.1918, 0.1021, 0.7237], ["O", 0.8251, 0.1591, 0.9662], ["Si", 0.6624, 0.5285, 0.8879], ["N", 0.6704, 0.341, 0.6253], ["Si", 0.7658, 0.5123, 0.9429], ["Si", 0.84, 0.4374, 0.843], ["Si", 0.0125, 0.6517, 0.789], ["Si", 0.4065, 0.2157, 0.7654], ["O", 0.4724, 0.4652, 0.9657], ["Si", 0.3363, 0.831, 0.6369], ["O", 0.1656, 0.7848, 0.8005], ["O", 0.3837, 0.8616, 0.9231], ["O", 0.279, 0.1161, 0.619], ["In", 0.9926, 0.6703, 0.6453], ["N", 0.9747, 0.4501, 0.8646], ["O", 0.3108, 0.1672, 0.9625], ["O", 0.8536, 0.6503, 0.9661], ["In", 0.0215, 0.6436, 0.8871], ["O", 0.2036, 0.3126, 0.6244], ["Si", 0.6062, 0.1534, 0.8051], ["O", 0.6697, 0.8486, 0.622], ["O", 0.9095, 0.1734, 0.8718], ["O", 0.2421, 0.2716, 0.7155], ["O", 0.5981, 0.6864, 0.7715], ["O", 0.8502, 0.8708, 0.6673], ["O", 0.5436, 0.0203, 0.9649], ["O", 0.8406, 0.6833, 0.6215], ["O", 0.067, 0.836, 0.6759], ["O", 0.0278, 0.3456, 0.9154], ["Si", 0.6857, 0.0184, 0.9509], ["Si", 0.328, 0.3325, 0.9515], ["In", 0.2171, 0.8856, 0.8374], ["O", 0.9091, 0.7116, 0.7774], ["Si", 0.7977, 0.0231, 0.8884], ["O", 0.8219, 0.3012, 0.6715], ["Si", 0.6322, 0.5137, 0.7014], ["O", 0.9901, 0.2452, 0.7581], ["In", 0.8193, 0.8267, 0.9368], ["O", 0.3412, 0.5519, 0.7935], ["O", 0.366, 0.6073, 0.9117], ["O", 0.0783, 0.5731, 0.7679], ["O", 0.0053, 0.4632, 0.968], ["N", 0.554, 0.49, 0.8132], ["O", 0.5533, 0.1196, 0.6807], ["N", 0.2981, 0.0615, 0.7012], ["O", 0.4862, 0.152, 0.7449], ["Si", 0.5192, 0.2275, 0.8806], ["N", 0.0296, 0.8089, 0.8633], ["N", 0.9772, 0.4848, 0.6262], ["Si", 0.5444, 0.988, 0.8549], ["O", 0.3386, 0.347, 0.9177], ["N", 0.4682, 0.1993, 0.7989], ["O", 0.3309, 0.6677, 0.9642], ["O", 0.9102, 0.5301, 0.8137], ["In", 0.1484, 0.4209, 0.7753], ["O", 0.7219, 0.0462, 0.9173], ["Si", 0.5783, 0.0721, 0.7455], ["N", 0.0129, 0.9845, 0.9616], ["Si", 0.0301, 0.3389, 0.8799], ["N", 0.4238, 0.3882, 0.7595], ["N", 0.538, 0.9779, 0.8184], ["O", 0.2358, 0.1048, 0.7575], ["Si", 0.3035, 0.6919, 0.9309], ["N", 0.7459, 0.6198, 0.9181], ["O", 0.1705, 0.7917, 0.7227], ["In", 0.2785, 0.7133, 0.7428], ["O", 0.5206, 0.5425, 0.8794], ["N", 0.4112, 0.2581, 0.8579], ["O", 0.8215, 0.1931, 0.6207], ["O", 0.6814, 0.5264, 0.6677], ["O", 0.6711, 0.3747, 0.9649], ["N", 0.3091, 0.8185, 0.6714], ["Si", 0.8022, 0.9499, 0.6433], ["N", 0.6214, 0.1764, 0.8603], ["Si", 0.242, 0.2472, 0.8544], ["Si", 0.3599, 0.4286, 0.728], ["O", 0.8556, 0.4517, 0.9248], ["O", 0.52, 0.4943, 0.6214], ["O", 0.1202, 0.1071, 0.6649], ["O", 0.2682, 0.2727, 0.8197], ["O", 0.4794, 0.8955, 0.7528], ["O", 0.1209, 0.0852, 0.8624], ["O", 0.3344, 0.6898, 0.622], ["O", 0.7467, 0.0316, 0.6658], ["Si", 0.3596, 0.4745, 0.8943], ["N", 0.4196, 0.2846, 0.6601], ["O", 0.2737, 0.5164, 0.7363], ["O", 0.4884, 0.5314, 0.7063], ["O", 0.7659, 0.5314, 0.8602], ["N", 0.6736, 0.8589, 0.9618], ["N", 0.8915, 0.9386, 0.8973], ["Si", 0.5768, 0.4139, 0.6429], ["O", 0.4704, 0.975, 0.6216], ["O", 0.1846, 0.8241, 0.6211], ["N", 0.6959, 0.1456, 0.7748], ["O", 0.7982, 0.9656, 0.7622], ["O", 0.948, 0.0152, 0.6217], ["N", 0.211, 0.3742, 0.8719], ["In", 0.8595, 0.812, 0.7441], ["Si", 0.3335, 0.9502, 0.9025], ["Si", 0.0442, 0.9465, 0.8844], ["O", 0.1886, 0.3306, 0.9658], ["Si", 0.0077, 0.4631, 0.9338], ["O", 0.6521, 0.934, 0.8681], ["Si", 0.4584, 0.1992, 0.6876], ["In", 0.7508, 0.7065, 0.8209], ["Si", 0.825, 0.1281, 0.7536], ["Si", 0.8232, 0.3312, 0.6371], ["In", 0.6091, 0.8695, 0.79]]}, "definitions": "The barrier for holes is the channel's valence edge less the insulator's, and that for electrons is the insulator's conduction edge less the channel's. By our own rule, the glass's valence edge passes over one filled level for every 20 anions, which in oxides usually puts it 0.2 to 0.7 eV under the highest, and with nitrogen can put it further. Its conduction edge passes over up to as many empty levels that are spread over fewer than ten atoms.", "run_times": ["r²SCAN and HSE06 on the channel's crystal (8 atoms): 8 s on 16 vCPUs (Intel Xeon).", "melt, quench and vibrations of the glass with PET-MAD, 6 runs (122 atoms): 2,942 to 3,242 s each on 4 vCPUs (AMD EPYC).", "r²SCAN relaxation of the glass in the DFT code, 5 runs (122 atoms): 268 to 362 s each on 16 vCPUs (Intel Xeon).", "levels of the glass in the DFT code, once with HSE06 and twice with dielectric-dependent PBE0, 5 runs (122 atoms): 294 to 440 s each on 16 vCPUs (Intel Xeon).", "r²SCAN relaxation of the glass in the DFT code, with no result: 646 s on 16 vCPUs (Intel Xeon).", "melt and quench of the insulator on the channel with PET-MAD, 10 runs (295 atoms): 784 to 2,052 s each on 16 vCPUs (AMD EPYC, Intel Xeon).", "r²SCAN relaxation of the stack in the DFT code, 10 runs (391 atoms): 206 to 407 s each on 16 vCPUs (Intel Xeon)."]}